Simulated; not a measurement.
{"formula": "Tl2Cu2SnS4", "space_group": "Ibam", "property": "infrared spectrum", "method": {"name": "r²SCAN, from the harmonic vibrations at Γ and the Born charges", "program": "dft", "known_error": "In our tests of r²SCAN on 200 measured infrared and Raman lines of 41 crystals, half of the frequencies were within 1.6% and nine in ten within 7%, soft ones worst, but no intensity was compared with a measurement."}, "notes": ["By symmetry, the optical modes are 6Ag + 8B1g + 6B2g + 7B3g, seen in Raman spectra alone; 6B1u + 6B2u + 7B3u, seen in infrared spectra alone; and 5Au, seen in neither.", "Only a few kinds of bond are examined in naming a mode's motion, so it may also stretch others.", "The lines are at their harmonic, transverse frequencies. Stability away from Γ wasn't calculated. Intensities are areas, averaged over directions and for a mole of the formula as it's written. A relative one has the largest as 100, and is null where symmetry forbids the line. Brackets give the direction of the field that is absorbed. Only the main shares of the kinetic energy are given.", "The values leave out spin–orbit coupling.", "The remaining notes are on the crystal's structure and ground state.", "r²SCAN puts Cu's and Ag's filled d levels too high, so such a compound's gap is typically 0.6 to 1.1 eV too narrow, and can close.", "With spin–orbit coupling a gap in r²SCAN is usually too narrow, so it needn't be nearer the real one than the gap without."], "caution": "Some of these results are doubtful; see the notes after them.", "structure": {"cell": {"a": 5.29, "b": 11.503, "c": 13.614}, "sites": [["Tl", "8j", 0.2364, 0.3789, 0], ["Cu", "8g", 0, 0.2748, 0.25], ["Sn", "4a", 0, 0, 0.25], ["S", "16k", 0.2328, 0.1308, 0.1448]], "relaxed_in": "r²SCAN", "starting_structure": "a measured one from the Crystallography Open Database"}, "values": {"infrared_active_lines": 19, "strongest_line_cm-1": 341, "its_intensity_km_per_mol": 453, "total_intensity_km_per_mol": 2685, "highest_polar_longitudinal_frequency_cm-1": 360, "lines": [{"frequency_cm-1": 13, "symmetry": "B3u (∥ a)", "relative_intensity": 4, "raman_active": false, "kinetic_energy": "Cu 71%, Tl 25%"}, {"frequency_cm-1": 17, "symmetry": "B2u (∥ b)", "relative_intensity": 15, "raman_active": false, "kinetic_energy": "Tl 53%, S 17%, Sn 16%"}, {"frequency_cm-1": 17, "symmetry": "B1u (∥ c)", "relative_intensity": 13, "raman_active": false, "kinetic_energy": "Cu 85%"}, {"frequency_cm-1": 24, "symmetry": "B3g", "relative_intensity": null, "raman_active": true, "kinetic_energy": "Tl 91%"}, {"frequency_cm-1": 27, "symmetry": "B2g", "relative_intensity": null, "raman_active": true, "kinetic_energy": "Tl 92%"}, {"frequency_cm-1": 30, "symmetry": "B3u (∥ a)", "relative_intensity": 11, "raman_active": false, "kinetic_energy": "Tl 58%, Sn 19%, Cu 15%"}, {"frequency_cm-1": 30, "symmetry": "B1g", "relative_intensity": null, "raman_active": true, "kinetic_energy": "Tl 96%"}, {"frequency_cm-1": 34, "symmetry": "Au", "relative_intensity": null, "raman_active": false, "kinetic_energy": "Tl 96%"}, {"frequency_cm-1": 34, "symmetry": "B2u (∥ b)", "relative_intensity": 0, "raman_active": false, "kinetic_energy": "Tl 94%"}, {"frequency_cm-1": 36, "symmetry": "Ag", "relative_intensity": null, "raman_active": true, "kinetic_energy": "Tl 98%"}, {"frequency_cm-1": 38, "symmetry": "B3u (∥ a)", "relative_intensity": 12, "raman_active": false, "kinetic_energy": "Tl 61%, Cu 21%"}, {"frequency_cm-1": 39, "symmetry": "Ag", "relative_intensity": null, "raman_active": true, "kinetic_energy": "Tl 100%"}, {"frequency_cm-1": 42, "symmetry": "B1g", "relative_intensity": null, "raman_active": true, "kinetic_energy": "Tl 83%"}, {"frequency_cm-1": 46, "symmetry": "B1u (∥ c)", "relative_intensity": 37, "raman_active": false, "kinetic_energy": "Cu 42%, Tl 34%, S 24%"}, {"frequency_cm-1": 49, "symmetry": "B3g", "relative_intensity": null, "raman_active": true, "kinetic_energy": "Cu 80%"}, {"frequency_cm-1": 57, "symmetry": "B1g", "relative_intensity": null, "raman_active": true, "kinetic_energy": "Cu 70%, Tl 16%"}, {"frequency_cm-1": 58, "symmetry": "B3u (∥ a)", "relative_intensity": 9, "raman_active": false, "kinetic_energy": "S 46%, Cu 38%"}, {"frequency_cm-1": 69, "symmetry": "B3g", "relative_intensity": null, "raman_active": true, "kinetic_energy": "Sn 46%, Cu 39%"}, {"frequency_cm-1": 78, "symmetry": "B2g", "relative_intensity": null, "raman_active": true, "kinetic_energy": "Cu 70%"}, {"frequency_cm-1": 79, "symmetry": "Au", "relative_intensity": null, "raman_active": false, "kinetic_energy": "Cu 80%, S 16%"}, {"frequency_cm-1": 82, "symmetry": "B1g", "relative_intensity": null, "raman_active": true, "kinetic_energy": "Sn 52%, S 25%, Cu 20%"}, {"frequency_cm-1": 83, "symmetry": "B1u (∥ c)", "relative_intensity": 4, "raman_active": false, "kinetic_energy": "Sn 47%, Cu 22%, S 19%"}, {"frequency_cm-1": 85, "symmetry": "Ag", "relative_intensity": null, "raman_active": true, "kinetic_energy": "Cu 93%"}, {"frequency_cm-1": 97, "symmetry": "B1g", "relative_intensity": null, "raman_active": true, "kinetic_energy": "Cu 68%, S 20%"}, {"frequency_cm-1": 98, "symmetry": "B2g", "relative_intensity": null, "raman_active": true, "kinetic_energy": "Sn 56%, Cu 21%, S 21%"}, {"frequency_cm-1": 102, "symmetry": "B2u (∥ b)", "relative_intensity": 26, "raman_active": false, "kinetic_energy": "Cu 59%, S 27%"}, {"frequency_cm-1": 102, "symmetry": "B3g", "relative_intensity": null, "raman_active": true, "kinetic_energy": "Cu 44%, Sn 32%, S 24%"}, {"frequency_cm-1": 113, "symmetry": "B1u (∥ c)", "relative_intensity": 0, "raman_active": false, "kinetic_energy": "S 97%"}, {"frequency_cm-1": 130, "symmetry": "B3u (∥ a)", "relative_intensity": 44, "raman_active": false, "kinetic_energy": "S 67%, Sn 30%"}, {"frequency_cm-1": 132, "symmetry": "B1g", "relative_intensity": null, "raman_active": true, "kinetic_energy": "S 92%", "motion": "stretches Cu–S"}, {"frequency_cm-1": 142, "symmetry": "B3g", "relative_intensity": null, "raman_active": true, "kinetic_energy": "S 98%"}, {"frequency_cm-1": 142, "symmetry": "B2u (∥ b)", "relative_intensity": 66, "raman_active": false, "kinetic_energy": "S 70%, Sn 29%"}, {"frequency_cm-1": 156, "symmetry": "Au", "relative_intensity": null, "raman_active": false, "kinetic_energy": "S 88%", "motion": "stretches Cu–S"}, {"frequency_cm-1": 161, "symmetry": "B2g", "relative_intensity": null, "raman_active": true, "kinetic_energy": "S 92%", "motion": "stretches Cu–S"}, {"frequency_cm-1": 173, "symmetry": "Ag", "relative_intensity": null, "raman_active": true, "kinetic_energy": "S 96%", "motion": "stretches Cu–S"}, {"frequency_cm-1": 221, "symmetry": "B3u (∥ a)", "relative_intensity": 14, "raman_active": false, "kinetic_energy": "S 64%, Cu 36%", "motion": "stretches Cu–S"}, {"frequency_cm-1": 224, "symmetry": "B1u (∥ c)", "relative_intensity": 83, "raman_active": false, "kinetic_energy": "S 59%, Cu 34%", "motion": "stretches Cu–S"}, {"frequency_cm-1": 225, "symmetry": "B2u (∥ b)", "relative_intensity": 14, "raman_active": false, "kinetic_energy": "S 92%", "motion": "stretches Cu–S"}, {"frequency_cm-1": 238, "symmetry": "Au", "relative_intensity": null, "raman_active": false, "kinetic_energy": "S 95%", "motion": "stretches Cu–S"}, {"frequency_cm-1": 250, "symmetry": "B3g", "relative_intensity": null, "raman_active": true, "kinetic_energy": "S 69%, Cu 30%", "motion": "stretches Cu–S"}, {"frequency_cm-1": 251, "symmetry": "B2g", "relative_intensity": null, "raman_active": true, "kinetic_energy": "S 97%", "motion": "stretches Cu–S"}, {"frequency_cm-1": 265, "symmetry": "B1g", "relative_intensity": null, "raman_active": true, "kinetic_energy": "S 74%, Cu 24%", "motion": "stretches Cu–S"}, {"frequency_cm-1": 266, "symmetry": "Ag", "relative_intensity": null, "raman_active": true, "kinetic_energy": "S 98%", "motion": "stretches Cu–S"}, {"frequency_cm-1": 315, "symmetry": "B3g", "relative_intensity": null, "raman_active": true, "kinetic_energy": "S 83%, Sn 16%", "motion": "stretches Sn–S"}, {"frequency_cm-1": 316, "symmetry": "Au", "relative_intensity": null, "raman_active": false, "kinetic_energy": "S 100%", "motion": "stretches Sn–S"}, {"frequency_cm-1": 317, "symmetry": "Ag", "relative_intensity": null, "raman_active": true, "kinetic_energy": "S 100%", "motion": "stretches Sn–S"}, {"frequency_cm-1": 331, "symmetry": "B3u (∥ a)", "relative_intensity": 78, "raman_active": false, "kinetic_energy": "S 84%, Sn 16%", "motion": "stretches Sn–S"}, {"frequency_cm-1": 331, "symmetry": "B1g", "relative_intensity": null, "raman_active": true, "kinetic_energy": "S 76%, Sn 24%", "motion": "stretches Sn–S"}, {"frequency_cm-1": 335, "symmetry": "B1u (∥ c)", "relative_intensity": 64, "raman_active": false, "kinetic_energy": "S 76%, Sn 24%", "motion": "stretches Sn–S"}, {"frequency_cm-1": 341, "symmetry": "B2u (∥ b)", "relative_intensity": 100, "raman_active": false, "kinetic_energy": "S 76%, Sn 24%", "motion": "stretches Sn–S"}, {"frequency_cm-1": 345, "symmetry": "B2g", "relative_intensity": null, "raman_active": true, "kinetic_energy": "S 75%, Sn 25%", "motion": "stretches Sn–S"}]}, "ground_state": {"method": "r²SCAN", "program": "dft", "energy_above_hull_meV_per_atom": 35, "magnetic_order": "none"}, "notes_on_the_results": {"notes": ["The second strongest line, at 224 cm⁻¹, is 83% as strong as the strongest, so a small error could make them change places.", "The Born charges, as means over directions and each element's atoms, are 2.31 for Tl, 0.87 for Cu, 3.23 for Sn and −2.39 for S. A line's dipole needn't follow from the mean Born charges, since their principal values run from 1.84 to 2.64 for Tl, from 2.47 to 4.15 for Sn and from −3.05 to −1.83 for S.", "The polar mode at 17 cm⁻¹ is so soft that a small error in the forces would move it far.", "The lowest vibration at Γ, at 13 cm⁻¹, is too near zero to tell whether the crystal would distort."]}, "run_times": {"this_property": ["r²SCAN DFPT Γ-point phonons, permittivity and Born charges with their ground state (18 atoms, 72 k-points, further k-points of its own for the field's response): 4.8 min on 4 vCPUs (AMD EPYC 9R45).", "r²SCAN DFPT Γ-point phonons with their ground state (18 atoms, 288 k-points): 10 s on one H100 GPU.", "Together these used 19 vCPU-minutes and 10 s of an H100."]}}